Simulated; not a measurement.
{"formula": "KCN", "space_group": "Pmmn", "property": "the cohesive energy", "method": {"name": "diffusion Monte Carlo on cohesion, starting from the crystal as relaxed in r²SCAN", "program": "QMCPACK 4.4.0; Quantum ESPRESSO 7.5", "as_run": ["QMCPACK calculated the energy by diffusion Monte Carlo, with the nodes of LDA's orbitals, for the structure that r²SCAN relaxed, and moved no atom."], "by_quantity": ["cohesive energy: diffusion Monte Carlo"], "in_general": "Fixed-node diffusion Monte Carlo on LDA's orbitals with ccECP pseudopotentials, extrapolated from two supercells and two time steps, without vibrations or spin–orbit coupling. In our tests this set-up missed twelve simple crystals' measurements without zero-point energy (Goldzak et al., 2022) by 0.05 eV per atom on average and 0.12 at most. r²SCAN's average was 0.06. This set-up missed some compounds of Ti or later groups' metals by up to 0.8. Quantum ESPRESSO gives the crystal's orbitals and size corrections, and QMCPACK its energy. The free atoms are QMCPACK's on PySCF's orbitals, or PySCF's alone for H, Li, Be, Na and Mg. Our own scripts extrapolate the energies.", "caveats": ["The error is that of the walks' statistics and of the extrapolation from two supercells to an endless crystal, with an allowance for the fixed nodes and the pseudopotentials. That allowance, 0.06 eV per atom, mostly cancels between two forms of one formula. But a run scatters by about 0.02, or about its statistical error where that is larger, and such scatter doesn't cancel.", "At room temperature it is cubic, with its CN ions oriented at random. This is the ordered orthorhombic form that it takes when cold."]}, "notes": ["QMCPACK calculated the energy by diffusion Monte Carlo, with the nodes of LDA's orbitals, for the structure that r²SCAN relaxed, and moved no atom.", "The error is that of the walks' statistics and of the extrapolation from two supercells to an endless crystal, with an allowance for the fixed nodes and the pseudopotentials. That allowance, 0.06 eV per atom, mostly cancels between two forms of one formula. But a run scatters by about 0.02, or about its statistical error where that is larger, and such scatter doesn't cancel. The statistical error is a chosen aim, which longer walks would lower."], "values": {"cohesive_energy_by_diffusion_Monte_Carlo_in_eV_per_atom": 4.87, "correction_by_diffusion_Monte_Carlo_to_the_cohesive_energy_in_eV_per_atom": 0.08}, "structure": {"origin_choice": 2, "cell": {"a": 4.203, "b": 6.08, "c": 5.298}, "sites": [["K", "2a", 0.25, 0.25, 0.2239], ["C", "2b", 0.25, 0.75, 0.3604], ["N", "2b", 0.25, 0.75, 0.1397]], "relaxed_in": "r²SCAN", "starting_structure": "a calculated one from the Materials Cloud three-dimensional crystals database, as copied in the data set Massive Atomic Diversity"}, "notes_on_the_results": {"notes": ["Cohesive energy by diffusion Monte Carlo: 4.87 ± 0.08 eV per atom, from free atoms with the same pseudopotentials, without zero-point motion.", "r²SCAN itself gives 4.79 eV per atom, so the correction by diffusion Monte Carlo is 0.08 ± 0.08.", "The walks were in supercells of 12 and 48 atoms at a time step of 0.025 Ha⁻¹, and in the smaller at 0.05 too. Their cohesive energies were first corrected in LDA, by +0.018 and +0.001 eV per atom for their k-points, and by −0.416 and −0.104 for their size, after Kwee, Zhang and Krakauer (2008). The extrapolation to an endless crystal then changes the larger's by +0.037, and that to no time step by −0.026. The walks' statistics alone give an error of 0.018."], "on_the_method": {"uncertainty_of_the_calculation": {"cohesive energy": "0.08 eV per atom"}}}, "run_times": {"this_calculation": ["Quantum ESPRESSO, LDA ground states without and with the KZK finite-size correction (6 atoms, 96 k-points, 300 Ry cutoff): 2.4 min on 16 vCPUs (AMD EPYC)."]}}